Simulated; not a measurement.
{"formula": "Sr2CeO4", "space_group": "Pbam", "property": "large polarons", "method": {"name": "r²SCAN, by Fröhlich's model and Feynman's solution of it, from the band masses, the Born charges and the vibrations at Γ", "program": "dft", "known_error": "In our tests on six simple semiconductors and halides, the electrons' coupling lay within 20% of the value that follows from measurements in five (listed by Devreese, arXiv:cond-mat/0004497) and was half of it in CuCl (whose measured phonon we took from memory), and holes, edges of d or f bands and compounds of Pb, Bi or Po weren't tested."}, "notes": ["A semilocal functional puts the empty 4f levels of Ce too low, which tends to make the screening too strong. An electron in those levels may really stay on one atom, which the model leaves out.", "Masses are in electron masses, at the polar phonons' energy from each band edge, and α is the Fröhlich coupling. The model leaves out short-range forces, which can trap a carrier whatever its α.", "Here k is in the reciprocal vectors of the cell that is given.", "The remaining notes are on the crystal's structure and ground state.", "The gap in r²SCAN is typically 20 to 30% too narrow, by our tests."], "structure": {"cell": {"a": 6.118, "b": 10.336, "c": 3.617}, "sites": [["Sr", "4g", 0.0637, 0.3207, 0], ["Ce", "2b", 0, 0, 0.5], ["O", "4g", 0.2267, 0.0431, 0], ["O", "4h", 0.1434, 0.8058, 0.5]], "relaxed_in": "r²SCAN", "starting_structure": "a calculated one from the Materials Project"}, "values": {"electron_frohlich_coupling": 13.9, "electron_polaron_binding_meV": null, "electron_polaron_mass_m_e": null, "hole_frohlich_coupling": 4.62, "hole_polaron_binding_meV": 299, "hole_polaron_mass_m_e": null, "mean_longitudinal_polar_phonon_meV": 60}, "ground_state": {"method": "r²SCAN", "program": "dft", "energy_above_hull_meV_per_atom": 0, "magnetic_order": "none"}, "notes_on_the_results": {"notes": ["ε∞ is 4.08 and ε₀ is 15.2, and 1/ε∞ − 1/ε₀, as a mean over directions, is 0.179. The longitudinal polar modes that screen most lie between 49 and 68 meV.", "Electrons, at the zone-boundary point k = (0.5, 0.5, 0): the conductivity mass is 36, and α uses ⟨√m⟩² = 25, over 2 bands. Summed over the polar modes, α is 13.85, and with a mean phonon of 60 meV the length √(ħ/2mω) is 1.6 Å. The polaron is bound by 1390 meV, and its mass is 33000. With the band's anisotropy, the coupling adds to the polaron's mass, to first order, as α = 18.19 would in a round band. The bands' mixing, which is left out, would make the polaron heavier. By direction and band, the masses run from about 10 to 240 or more, so one mass stands for them only roughly. The polaron's binding and mass count as no value, since so strongly coupled a carrier may well trap itself and hop, which a large polaron's model doesn't describe. Many carriers would lie further from the edge than the band was followed, so the conductivity mass and the polaron's mass are rough. Another valley at the zone-boundary point k = (0.5, 0.5, 0.5), 0.10 eV further from the gap, is left out.", "Holes, at the zone-boundary point k = (0, 0, 0.5): the conductivity mass is 3.7, and α uses ⟨√m⟩² = 2.9. Summed over the polar modes, α is 4.62, and with a mean phonon of 60 meV the length √(ħ/2mω) is 4.7 Å. The polaron is bound by 299 meV, and its mass is 12. So heavy a carrier, with so short a length, may really be a small polaron, which this model doesn't describe. The band is no ellipsoid, and by a rough estimate its warping could change the polaron's mass by a tenth to a fifth. Another valley at a point near k = (0, 0, 0.21), 0.07 eV further from the gap, is left out. By another interpolation of the bands, summed over the whole zone with any other valleys, the conductivity mass is about 4.6 instead, so the polaron's mass counts as no value.", "Each band within 0.12 eV of an edge is calculated out to 0.4 Å⁻¹ from it, and interpolated smoothly between the calculated directions. The conductivity mass is from the carriers' mean squared speed in those bands, by Boltzmann's weights. Their kT is set to two fifths of the phonons' energy, so that a parabolic band's current would be carried at that energy.", "For the coupling and the range of masses, a band is taken as a parabola in each direction, which understates α and the polaron's mass where it flattens further out. Where it doesn't reach the phonons' energy, the parabola is fitted where it comes nearest to that, and is rough. In the coupling, a split-off band counts by its Boltzmann factor at 300 K, or is left out if it's over 0.04 eV away and flat in some direction. A polaron's mass is the conductivity mass times the factor that Feynman's whole solution gives for the ellipsoid that best fits its band."]}, "run_times": {"this_property": ["r²SCAN DFPT Γ-point phonons, permittivity and Born charges with their ground state (14 atoms, 72 k-points, 96-point k-mesh for the field's response in a reduced basis, 384-point k-mesh for the sum of the electric susceptibility): 3.5 min on 16 vCPUs (AMD EPYC).", "r²SCAN single point with band energies, 8 runs (14 atoms, 48 k-points): from 7 s (bands at 4 k-points) to 20 s (bands at 56 k-points) on 4 vCPUs (AMD EPYC), summing to 94 s.", "Together these used 61 vCPU-minutes."]}}